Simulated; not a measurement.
{"formula": "Ca2PdPt4Sn3", "space_group": "P-4m2", "property": "orbital make-up of the electronic states", "method": {"name": "r²SCAN, with Löwdin's projections of the states", "program": "our DFT code", "known_error": "In our tests on 61 crystals, our DFT code and VASP agreed within 0.05 eV on a centre and 1 point on a share nine times in ten, but another choice of orbitals often changes a share by 10 to 60% of itself, and typically moves a centre by 0.1 eV, or by 0.3 for an early metal's d and 0.7 for a metal's p."}, "notes": ["Our DFT code projects the states on free atoms' orbitals, made orthogonal by Löwdin's method, and our own script averages over energy, so counts and shares are approximate.", "A shell's centre is the mean energy of the middle 80% of its filled states, over all its element's atoms, and its marks are the means around their 10% and 90% points. Its count includes its share of the bonds, so a formally empty shell has one too.", "Energies are from the Fermi level, and states are counted down to −12 eV, or −17 for Sn 5s and Sn 5p. A shell may have gaps between its marks, so its centre is a mean and needn't be a level. Weight in a distant band can pull a mark far out, and the centre too.", "Densities of states are of both spins, and are converged to about 5%, except beside narrow peaks and in dips. Those at the Fermi level are averaged over about 0.1 eV, so beside a steep edge they take in its tail.", "The rest of the states lies in shells that aren't named, such as most elements' outer s, or in no orbital, as between the atoms. Most metals' empty p shells aren't projected on, so their neighbours' counts and shares take in part of that weight.", "The empty d shell of Ca is projected on for the shares, and not for the counts.", "The d shell of Ca is wide enough to take in part of the neighbours' states, so its weight at the Fermi level can be too high.", "These states are calculated without spin–orbit coupling, which would split Pt 5d and Sn 5p."], "values": {"filled_shells": {"Pd 4d": {"electrons_per_atom": 9.4, "centre_eV": -2.74, "lower_mark_eV": -4.5, "upper_mark_eV": -1.2}, "Pt 5d": {"electrons_per_atom": 9.2, "centre_eV": -3.48, "lower_mark_eV": -5.2, "upper_mark_eV": -1.8}, "Sn 5s": {"electrons_per_atom": 1.5, "centre_eV": -7.99, "lower_mark_eV": -9.7, "upper_mark_eV": -2.0}, "Sn 5p": {"electrons_per_atom": 2.9, "centre_eV": -3.66, "lower_mark_eV": -5.9, "upper_mark_eV": -0.6}}, "states_at_the_fermi_level_per_eV_per_atom": 0.35, "mean_states_per_eV_per_atom_in_ranges_from_the_fermi_level": {"−1.5 to 0 eV": 0.43, "−0.3 to 0 eV": 0.38, "0 to 0.3 eV": 0.38, "0 to 1.5 eV": 0.44}, "shares_at_the_fermi_level_percent": {"Sn 5p": 37, "Pt 5d": 24, "Ca 3d": 12, "Pd 4d": 8, "Sn 5s": 5, "the rest": 15}, "states_at_the_fermi_level_per_eV_per_atom_of_its_element": {"Ca 3d": 0.21, "Pd 4d": 0.27, "Pt 5d": 0.21, "Sn 5s": 0.055, "Sn 5p": 0.44}}, "structure": {"cell": {"a": 4.114, "c": 12.309}, "sites": [["Ca", "2g", 0, 0.5, 0.2241], ["Pd", "1a", 0, 0, 0], ["Pt", "1c", 0.5, 0.5, 0.5], ["Pt", "1d", 0, 0, 0.5], ["Pt", "2g", 0, 0.5, 0.8478], ["Sn", "1b", 0.5, 0.5, 0], ["Sn", "2g", 0, 0.5, 0.6378]], "relaxed_in": "r²SCAN", "starting_structure": "a calculated one from the Alexandria database"}, "ground_state": {"method": "r²SCAN", "program": "our DFT code", "energy_above_hull_meV_per_atom": 74, "magnetic_order": "none"}, "notes_on_the_results": {"notes": ["Within 1.5 eV of the Fermi level the density of states, per eV and atom and averaged over about 0.1 eV, is highest (0.85) at the lower end of that range. Within 1.5 eV of the Fermi level it is lowest (0.33) at −0.95 eV."]}, "run_times": {"this_property": ["Our DFT code, r²SCAN single point with density of states, 2 runs (10 atoms, 243 k-points, 1,536-point k-mesh for the density of states): 31 to 34 s each on 16 vCPUs (AMD EPYC).", "Of these, the runs added for the analysis of the shells (methods run: r²SCAN) used 8.3 vCPU-minutes.", "Of these, the runs added for the analysis of the Fermi level (methods run: r²SCAN) used 9.1 vCPU-minutes.", "A calculation may also rest on runs that weren't added for it."]}}